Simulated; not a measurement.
{"formula": "YbSe", "space_group": "Fm-3m", "property": "a first look at the mean thermal expansion and, from orthorhombic up, each axis's", "method": {"name": "quasi-harmonic phonons in a learned potential, starting from the crystal as relaxed in r²SCAN+rVV10", "program": "the learned potential PET-OMat", "settings": {"potential": "PET-OMat"}, "run_in": "PET-OMat", "by_quantity": ["bulk modulus: PET-OMat, Reuss's bound at 300 K, on a structure that the potential relaxed and DFT didn't", "Grüneisen parameter, linear thermal expansion: PET-OMat, quasi-harmonic to first order, on a structure that the potential relaxed and DFT didn't, at 300 K", "heat capacity: PET-OMat, quasi-harmonic to first order, at constant pressure, on a structure that the potential relaxed and DFT didn't, at 300 K", "mean linear thermal expansion: PET-OMat, quasi-harmonic to first order, on a structure that the potential relaxed and DFT didn't"], "in_general": "The potential, not DFT, relaxes the crystal, whose phonons are calculated with it pulled and pushed. Grüneisen's relation gives the expansion, at the volume of 0 K. A potential's phonons can change erratically with strain. Which axis expands most is often wrong. The potential gives the forces and stresses. Our own scripts relax the crystal and take its compliance and force constants by finite differences, phonopy interpolates those, and the scripts sum over the modes.", "caveats": ["This first-order formula was chosen here over the full quasi-harmonic one because it matched measured expansions better, and this crystal may have been among those compared."]}, "structure": {"cell": {"a": 5.783}, "sites": [["Yb", "4a", 0, 0, 0], ["Se", "4b", 0.5, 0.5, 0.5]], "relaxed_in": "r²SCAN+rVV10", "starting_structure": "a measured one from the Crystallography Open Database"}, "values": {"mean_linear_thermal_expansion_at_300_K_by_a_learned_potential_in_10⁻⁶/K": 13.9, "mean_linear_thermal_expansion_from_300_to_1000_K_by_a_learned_potential_in_10⁻⁶/K": 14.3, "mean_Grüneisen_parameter_at_300_K_by_a_learned_potential": 1.91, "thermal_pressure_coefficient_at_300_K_by_a_learned_potential_in_MPa/K": 3.38, "Reuss_bulk_modulus_at_300_K_by_a_learned_potential_in_GPa": "78.3 (and 82.0 at 0 K without vibrations)", "heat_capacity_at_constant_pressure_at_300_K_by_a_learned_potential_in_J/(K·mol_of_atoms)": 24.7, "thermal_expansion_along_a_at_300_K_by_a_learned_potential_in_10⁻⁶/K": 13.9, "thermal_expansion_along_b_at_300_K_by_a_learned_potential_in_10⁻⁶/K": 13.9, "thermal_expansion_along_c_at_300_K_by_a_learned_potential_in_10⁻⁶/K": 13.9}, "notes_on_the_results": {"notes": ["Thermal expansion, quasi-harmonic to first order, in the learned potential PET-OMat, which learned PBE. The potential itself relaxed the crystal, to 22.59 Å³ per atom, and every value here is for that structure, which DFT didn't relax. The phonons are on a dense mesh, with the crystal pulled and pushed a little. It leaves out electrons, spins, defects, melting and other changes of phase, and any anharmonicity beyond the modes' shift with strain. PET-OMat learned Yb at one fixed valence.", "At 300 K the mean linear coefficient is 13.9 × 10⁻⁶/K. The mean coefficient is 10.8 at 100 K, 13.3 at 200 K, 14.1 at 400 K, 14.2 at 500 K, 14.3 at 700 K and 14.4 at 1000 K, and averages 14.3 from 300 to 1000 K. The modes and the stiffness are kept as at 0 K, so a real crystal's coefficient usually rises further when hot.", "At 300 K the coefficient is the mean Grüneisen parameter, 1.91, times the heat capacity, 1.77 J/(K cm³), over three times the bulk modulus, 80.9 GPa by Reuss's bound, all at the volume that zero-point motion gives at 0 K. The first two multiply to the thermal pressure coefficient, by which the pressure rises at fixed volume: 3.38 MPa/K.", "The lowest third of the modes, at 60 cm⁻¹ on average and with 78% of their kinetic energy on Yb, have a Grüneisen parameter of 1.60, and add 4.0 × 10⁻⁶/K to the mean coefficient. For the middle third (128 cm⁻¹, 50% on Yb) those are 2.08 and 5.0, and for the highest (180 cm⁻¹, 79% on Se) 2.07 and 4.9.", "Zero-point motion changes the static crystal's volume by +0.39%, and warming to 300 K by a further +0.95%. That takes the bulk modulus from the static crystal's 82.0 GPa to 78.3. The heat capacity at 300 K is 24.1 J/(K·mol of atoms) at constant volume, and 24.7 at constant pressure."]}, "run_times": {"this_calculation": ["The learned potential PET-OMat, relaxation (2 atoms): 7 s on 4 vCPUs (AMD EPYC).", "The learned potential PET-OMat, relaxation, and quasi-harmonic phonons in supercells (2-atom unit cell): 24 s on 4 vCPUs (AMD EPYC).", "Together these used 2.1 vCPU-minutes."]}}